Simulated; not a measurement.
{"title": "First ligand exchange, on hydroxylated α-Al₂O₃(0001), with 15.3 bridging OH per nm²: InCl₃ monomer binds at O–H and loses Cl as HCl", "sort": "first ligand exchange", "process": "Steps of this sort occur in a precursor's half-cycle of atomic layer deposition. These molecules and this surface are one of many combinations that were calculated for comparison, and need not be a working process.", "equation": "O–H* + InCl₃ → O–InCl₂* + HCl", "notation": "A star marks what is bound to the surface. InCl₃ arrives as a monomer. Such compounds can form dimers or chains, and the energies leave out what it takes to part those.", "surface": "hydroxylated α-Al₂O₃(0001), with 15.3 bridging OH per nm²", "molecules": ["InCl₃, indium trichloride", "HCl, hydrogen chloride"], "series": [{"series": "on several surfaces: InCl₃ monomer binds at X–H and loses Cl as HCl", "what_changes": "the surface", "here": "hydroxylated α-Al₂O₃(0001), with 15.3 bridging OH per nm²"}, {"series": "on hydroxylated α-Al₂O₃(0001), with 15.3 bridging OH per nm²: MCl₃ binds at O–H and loses Cl as HCl", "what_changes": "the central atom M", "here": "In (monomer)"}, {"series": "on hydroxylated α-Al₂O₃(0001), with 15.3 bridging OH per nm²: InL₃ binds at O–H and loses L as HL", "what_changes": "the ligand L", "here": "Cl (monomer)"}], "method": {"slab": "The slab was cut from the bulk crystal, with 4 Al–O₃–Al layers, of which the lowest is held. Each outer Al was replaced by three H. Its back is bare and relaxed. The cell has r²SCAN+rVV10's own lattice constants. For this record DFT relaxed all but the 35 held atoms of the slab's 154 (Al₄₉H₂₁O₈₄), in a periodic cell of 12.58 by 12.58 Å at 120° (1.37 nm²) that is 22.5 Å high. Any DFT that went into making the slab beforehand, as for its lattice constants, was done in our DFT code, another plane-wave PAW code.", "dft": "Plane-wave PAW DFT in VASP 6.6.1, with a cutoff of 500 eV, the Γ point alone, Gaussian smearing of 0.01 eV and a dipole correction. Each gas is one molecule in a box, at the same cutoff. The PAW datasets are VASP's Al, Cl_h, H_GW, In_d and O_GW_new, whose projectors are applied in real space on slabs. Structures were converged on r²SCAN+rVV10's own forces, to 0.03 eV/Å unless a doubt says otherwise, by our optimiser, in which a learned potential only chooses the next point. Each energy is then a single point from a fresh start, with its total moment held at a whole number. Where a closed shell on a slab had orbitals that polarise easily, or a narrow gap, a start with opposed moments was tried too, and a triplet if that won, if the gap was narrow or, in r²SCAN+rVV10, if one atom had filled and empty levels close together. A molecule with a small gap was tried at other total moments. Other methods began from r²SCAN+rVV10's moments, and on a slab kept an open shell's total. The lowest state is given, and that search can miss a lower one. The values in HSE06-D3(BJ), rev-vdW-DF2 and RPBE are such single points on r²SCAN+rVV10's structures, and not those methods' own minima or saddles. RPBE has no dispersion term, so can put a state that dispersion binds, as it does a large adsorbed molecule, far too high. Short launches in RPBE start each run, seed its spins, and print the charges of r²SCAN+rVV10's orbitals, which they then hold still. Their energies and forces, of which VASP can warn, aren't used.", "search": "Paths were searched with the potential PET-MAD (PET-MAD-S 1.6, learned from r²SCAN without spin), with D3(BJ) added. From 28 choices of reacting atoms it relaxed 289 poses with the bonds half made, tried to climb from 47 of them to saddles, and drove the bonds from 30 other starts, and found 17 paths, repeats included. The choices were of these sorts: at an OH bonded to two Al, with that group's own hydrogen; at an OH bonded to two Al, with the proton of a neighbour, an OH bonded to two Al; at an OH bonded to two Al, with that group's own hydrogen, from a start that also touches an OH bonded to two Al. A second learned potential made 143 further searches for saddles and relaxed 200 poses of the adsorbed gas. 8 of the lowest paths were then tried in DFT. The record gives one that runs downhill from the gas if there is one, and otherwise the lowest, preferring those without side reactions. Each saddle has a negative curvature in DFT, and was followed down on both sides. A lower path, or another reaction altogether, may exist. Any barrier between the gas and the path's start wasn't searched for in DFT.", "zero_point_terms": "They are harmonic, from the vibrations of 11 atoms at and around the reacting bonds, with all the others held. Each is for r²SCAN+rVV10's own states, and needn't suit a method whose value is between others. DFT's are from central differences of 0.03 Å, which soften the turning of an X–H, so that a free H₂'s or HF's reads up to about 200i cm⁻¹. "}, "known_errors": ["This sort of step missed our check against measurements. Against 4 measured apparent activation energies, of silanes with silica's OH and of water with Al–CH₃, with zero-point terms added, r²SCAN+rVV10 was off by 0.27 eV on average (31% of their mean size), and too low in 2. On the same structures the error was 0.26 eV (30%) in HSE06-D3(BJ), 0.28 eV (33%) in rev-vdW-DF2, 0.48 eV (56%) in RPBE. Of 5 differences over 0.3 eV between those cases, r²SCAN+rVV10 had the right sign in 3, and was off by 0.45 eV (55%) on average. One reference was measured in supercritical CO₂, and one is our slope through two measured rates. No barrier of a metal precursor, or on a nitride, was checked. As a rough test of energies, one molecule's ligand exchanges in r²SCAN+rVV10 released this share of a whole cycle's measured heat, which includes the film's condensation: 72% for Al₂O₃. These checks, and any counts of repeated searches, are from calculations in our DFT code, another code. On our DFT code's structures for 81 cases, VASP's barriers and energies differed from that code's by a mean 0.016 eV in r²SCAN+rVV10 (1.4% of their mean size), by 0.009 eV or less in HSE06-D3(BJ) and RPBE (under 1%), and by 0.031 eV in rev-vdW-DF2 (3%). In the 38 quickest of 64 cases that were repeated whole, r²SCAN+rVV10's values differed by a median 0.013 eV (1%). But three of those searches ended with another path or site, and had values up to fourfold, or 1.5 eV, apart.", "In 97 random steps of this kind, searched with one potential, a second search with twice the tries found a path more than 0.1 eV lower, or one with no barrier, in 16, where barriers averaged 0.9 eV. Three slower ones hadn't ended, and neither search can find a mechanism that wasn't among its routes.", "In our DFT code, a finer k-mesh moved barriers and reaction energies by under 0.01 eV on average (under 1%), and by 0.17 eV at most.", "Energies are electronic ones, extrapolated to no smearing, with no zero-point, thermal or entropy terms and no spin–orbit coupling. They hold for this slab and coverage, and the slab's size wasn't varied for this case."], "doubts": ["Some of these results are doubtful; see the notes after them."], "reacting_bonds": {"site_and_mechanism": "at an OH bonded to two Al, with the proton of a neighbour, an OH bonded to two Al", "bonds_to_form": ["H151–Cl156", "In155–O114"], "bonds_to_break": ["O128–H151"], "pairs_that_the_search_drew_together": ["H135–O128"], "bonds_free_to_break_or_stay": ["In155–Cl156", "O114–H135"]}, "outcome": "Two saddles were found on the path. The path's largest rise is from the adsorbed complex to the products apart.", "values": [{"quantity": "barrier", "definition": "The energy of saddle 2 less that of the adsorbed complex. It's the path's largest rise from a minimum to a later saddle. The path itself starts 0.56 eV above the latter, and no barrier between those two was calculated.", "eV": {"r²SCAN+rVV10": 1.86, "HSE06-D3(BJ)": 1.83, "rev-vdW-DF2": 1.7, "RPBE": 1.52}, "agreement": "The slab's 3 methods with dispersion span 0.16 eV, or 9% of r²SCAN+rVV10's value.", "zero_point_term_to_add_eV": {"r²SCAN+rVV10": -0.13}}, {"quantity": "saddle's energy from the gas", "definition": "The energy of saddle 2 less that of the reactants apart. It's negative where the saddle lies below the gas's level.", "eV": {"r²SCAN+rVV10": -0.98, "HSE06-D3(BJ)": -1.08, "rev-vdW-DF2": -0.79, "RPBE": 0.4}, "agreement": "The slab's 3 methods with dispersion agree on the sign, and span 0.29 eV, or 30% of r²SCAN+rVV10's value. RPBE, without dispersion, has the opposite sign to r²SCAN+rVV10.", "zero_point_term_to_add_eV": {"r²SCAN+rVV10": -0.1}}, {"quantity": "reverse barrier, out of an earlier well", "definition": "The energy of saddle 1 less that of intermediate 1. It's the largest such rise on the way back from the path's end. Intermediate 1 comes before the step's own change is complete, and from the path's end back to it the largest rise is only 0.03 eV in r²SCAN+rVV10.", "eV": {"r²SCAN+rVV10": 0.62, "HSE06-D3(BJ)": 0.61, "rev-vdW-DF2": 0.61, "RPBE": 0.58}, "agreement": "The slab's 3 methods with dispersion span 0.01 eV, or 2% of r²SCAN+rVV10's value.", "zero_point_term_to_add_eV": {"r²SCAN+rVV10": -0.03}}, {"quantity": "largest rise", "definition": "Each method's own largest rise from one state to a later one, between the reactants and the products, among the states that it calculated. In r²SCAN+rVV10 it's from the adsorbed complex to the products apart.", "eV": {"r²SCAN+rVV10": 2.32, "HSE06-D3(BJ)": 2.3, "rev-vdW-DF2": 2.13, "RPBE": 1.56}, "agreement": "The slab's 3 methods with dispersion span 0.19 eV, or 8% of r²SCAN+rVV10's value.", "zero_point_term_to_add_eV": {"r²SCAN+rVV10": -0.16}}, {"quantity": "adsorption energy", "definition": "The energy of the adsorbed complex less that of the reactants apart. It's negative where the gas binds, before it reacts. Places near the reacting sites were searched, and DFT also began from the lowest pose of a separate search over the whole face.", "eV": {"r²SCAN+rVV10": -2.84, "HSE06-D3(BJ)": -2.91, "rev-vdW-DF2": -2.49, "RPBE": -1.13}, "agreement": "The slab's 3 methods with dispersion agree on the sign, and span 0.42 eV, or 15% of r²SCAN+rVV10's value. RPBE, without dispersion, has the same sign as r²SCAN+rVV10.", "zero_point_term_to_add_eV": {"r²SCAN+rVV10": 0.03}}, {"quantity": "reaction energy", "definition": "The energy of the products apart less that of the reactants apart. It's negative where the step releases energy. The surface after was relaxed from this path's end, and may not be in its lowest form.", "eV": {"r²SCAN+rVV10": -0.51, "HSE06-D3(BJ)": -0.61, "rev-vdW-DF2": -0.36, "RPBE": 0.44}, "agreement": "The slab's 3 methods with dispersion agree on the sign, and span 0.25 eV, or 49% of r²SCAN+rVV10's value. RPBE, without dispersion, has the opposite sign to r²SCAN+rVV10.", "zero_point_term_to_add_eV": {"r²SCAN+rVV10": -0.13}}, {"quantity": "reaction energy to the lowest product found", "definition": "The same equation's energy, to the lowest product of a separate search over sites and conformers, which a learned potential proposed and DFT relaxed. No path to that product was calculated. This case's series take this value. Its route or site, before it relaxed: with the In set on three O of the face's, in a search over the places beside its anchor. In it O128 is bonded to Al109, Al100 and In155; In155 is bonded to O128, O116, O124, Cl156 and Cl158.", "eV": {"r²SCAN+rVV10": -0.91, "HSE06-D3(BJ)": -1.0, "rev-vdW-DF2": -0.67, "RPBE": 0.25}, "agreement": "The slab's 3 methods with dispersion agree on the sign, and span 0.33 eV, or 36% of r²SCAN+rVV10's value. RPBE, without dispersion, has the opposite sign to r²SCAN+rVV10."}, {"quantity": "reaction energy before anything leaves", "definition": "The energy of the path's end less that of the reactants apart.", "eV": {"r²SCAN+rVV10": -1.01, "HSE06-D3(BJ)": -1.13, "rev-vdW-DF2": -0.84, "RPBE": 0.29}, "agreement": "The slab's 3 methods with dispersion agree on the sign, and span 0.29 eV, or 29% of r²SCAN+rVV10's value. RPBE, without dispersion, has the opposite sign to r²SCAN+rVV10.", "zero_point_term_to_add_eV": {"r²SCAN+rVV10": -0.08}}, {"quantity": "desorption energy of what leaves", "definition": "The energy of the products apart less that of the path's end. It includes the surface's relaxation afterwards, and no barrier to it was searched for.", "eV": {"r²SCAN+rVV10": 0.5, "HSE06-D3(BJ)": 0.51, "rev-vdW-DF2": 0.48, "RPBE": 0.15}, "agreement": "The slab's 3 methods with dispersion agree on the sign, and span 0.03 eV, or 6% of r²SCAN+rVV10's value. RPBE, without dispersion, has the same sign as r²SCAN+rVV10.", "zero_point_term_to_add_eV": {"r²SCAN+rVV10": -0.04}}], "rate_constants": {"about": "log₁₀ of rates in s⁻¹ over one saddle at one site, by harmonic transition-state theory. Each takes its method's energies, and r²SCAN+rVV10's quantum vibrations of the atoms that the zero-point terms cover, with those under 50 cm⁻¹ raised to that. The spread is that of the methods with dispersion. It isn't the whole error, since tunnelling, other paths, anharmonic motion and the other atoms' entropy are left out. None is given where a barrier is too low for the theory, or from a molecule that the method binds by under 3kT. They haven't been checked against measurements, and aren't rates of growth or etching.", "tables": [{"of": "From the adsorbed complex over saddle 2. The molecule can desorb instead, so this doesn't rank gases by how readily they react. The products lie above this saddle, so the whole step can be far slower.", "rates": [{"celsius": 100, "log10_per_second": {"r²SCAN+rVV10": -9.9, "HSE06-D3(BJ)": -9.5, "rev-vdW-DF2": -7.8, "RPBE": -5.3}, "spread_in_decades": 2.1}, {"celsius": 200, "log10_per_second": {"r²SCAN+rVV10": -4.8, "HSE06-D3(BJ)": -4.5, "rev-vdW-DF2": -3.1, "RPBE": -1.2}, "spread_in_decades": 1.7}, {"celsius": 300, "log10_per_second": {"r²SCAN+rVV10": -1.5, "HSE06-D3(BJ)": -1.2, "rev-vdW-DF2": -0.1, "RPBE": 1.5}, "spread_in_decades": 1.4}, {"celsius": 400, "log10_per_second": {"r²SCAN+rVV10": 0.9, "HSE06-D3(BJ)": 1.1, "rev-vdW-DF2": 2.0, "RPBE": 3.4}, "spread_in_decades": 1.1}]}, {"of": "Backwards from intermediate 1 over saddle 1.", "rates": [{"celsius": 100, "log10_per_second": {"r²SCAN+rVV10": 4.9, "HSE06-D3(BJ)": 5.1, "rev-vdW-DF2": 5.1, "RPBE": 5.5}, "spread_in_decades": 0.2}, {"celsius": 200, "log10_per_second": {"r²SCAN+rVV10": 6.6, "HSE06-D3(BJ)": 6.8, "rev-vdW-DF2": 6.8, "RPBE": 7.1}, "spread_in_decades": 0.2}, {"celsius": 300, "log10_per_second": {"r²SCAN+rVV10": 7.8, "HSE06-D3(BJ)": 7.9, "rev-vdW-DF2": 7.9, "RPBE": 8.2}, "spread_in_decades": 0.1}, {"celsius": 400, "log10_per_second": {"r²SCAN+rVV10": 8.6, "HSE06-D3(BJ)": 8.7, "rev-vdW-DF2": 8.7, "RPBE": 8.9}, "spread_in_decades": 0.1}]}]}, "notes": ["The first search's path had its top at -0.90 eV from the reactants apart in r²SCAN+rVV10, and a saddle at which none of the step's bonds was clearly changing. So the search was repeated from another seed. This record gives the second path. The first's last energy is -0.80 eV.", "HSE06-D3(BJ)'s exact exchange is on VASP's coarser grid (PRECFOCK = Fast). "], "states": {"about": "All of these are r²SCAN+rVV10's, unless a key names another method. An atom's number is its place in the cell, and a bonded neighbour is any atom within about 1.3 times the sum of the covalent radii, which at a saddle can be a mere contact. Energies count from the surface before the step, with any arriving gas far away. An imaginary wavenumber is from DFT's curvature along a direction that the optimiser's model gave, so its size is roughly a lower limit. Stiff vibrations are the harmonic ones above 1300 cm⁻¹, of the atoms around the reacting bonds alone. A slab's gap and edges are those of the whole thin slab at its k-points, surface states and underside included, so they aren't the material's own. Where a molecule has no bound empty level, its LUMO is a state of its box. The dipole is the whole cell's, and is positive where its positive end is on top. Bader's charges are from VASP's smooth valence density, in basins that critic2 found, and in tests lay up to 0.23 e from those of our DFT code (about 6% of Si's, and 10% of H's). ", "in_order": [{"state": "the surface before the step", "is": "a minimum", "lengths_Å": {"O128–H151": 0.97, "H135–O128": 2.26, "O114–H135": 0.96}, "stiff_vibrations_per_cm": [3583, 3806], "bonded_neighbours_Å": {"O114": "H135 0.96, Al110 1.83, Al100 1.94", "O128": "H151 0.97, Al109 1.82, Al100 1.92", "H135": "O114 0.96", "H151": "O128 0.97"}, "bader_charges_e": {"O114": -1.46, "O128": -1.52, "H135": 0.62, "H151": 0.67}, "gap_eV": {"r²SCAN+rVV10": 4.98, "HSE06-D3(BJ)": 5.65}, "band_edges_from_the_vacuum_eV": {"r²SCAN+rVV10": {"highest_filled": -5.57, "lowest_empty": -0.59}, "HSE06-D3(BJ)": {"highest_filled": -6.33, "lowest_empty": -0.68}}, "dipole_e_Å": 0.84}, {"state": "the arriving gas", "is": "a molecule of InCl₃", "lengths_Å": {"In155–Cl156": 2.3}, "bonded_neighbours_Å": {"In155": "Cl156 2.30, Cl157 2.30, Cl158 2.30", "Cl156": "In155 2.30"}, "bader_charges_e": {"In155": 1.59, "Cl156": -0.53}, "homo_lumo_gap_eV": {"r²SCAN+rVV10": 4.8, "HSE06-D3(BJ)": 5.73}}, {"state": "the adsorbed complex", "is": "a minimum off the path, the lowest that was found with the gas whole, which may lie at another site", "energy_eV": -2.84, "lengths_Å": {"In155–Cl156": 2.43, "In155–O114": 2.29, "In155–O128": 2.33}, "stiff_vibrations_per_cm": [3412, 3450], "bonded_neighbours_Å": {"O114": "H135 0.98, Al110 1.85, Al100 1.98, In155 2.29", "O128": "H151 0.98, Al109 1.86, Al100 1.98, In155 2.33", "In155": "O114 2.29, O128 2.33, O121 2.34, Cl158 2.41, Cl156 2.43, Cl157 2.44", "Cl156": "In155 2.43"}, "bader_charges_e": {"O114": -1.49, "O128": -1.5, "In155": 1.81, "Cl156": -0.65, "sum over the atoms from the gas": -0.14}, "gap_eV": {"r²SCAN+rVV10": 5.11, "HSE06-D3(BJ)": 6.09}, "dipole_e_Å": -0.58, "other_bonds_since_the_reactants": "O121–In155 and O128–In155 formed"}, {"state": "the path's start", "is": "a minimum", "energy_eV": -2.28, "lengths_Å": {"H151–Cl156": 2.18, "In155–O114": 2.56, "O128–H151": 0.97, "H135–O128": 2.25, "In155–Cl156": 2.42, "O114–H135": 0.97}, "other_bonds_since_the_reactants": "O121–In155 and O133–In155 formed"}, {"state": "saddle 1", "is": "a saddle", "energy_eV": -1.31, "lengths_Å": {"H151–Cl156": 1.87, "In155–O114": 2.15, "O128–H151": 1.01, "H135–O128": 0.98, "In155–Cl156": 2.48, "O114–H135": 1.87}, "angles_deg": {"O128–H151–Cl156": 162, "In155–Cl156–H151": 83, "Cl156–In155–O114": 99, "H135–O114–In155": 101}, "imaginary_wavenumber_per_cm": 373, "stiff_vibrations_per_cm": [1657, 2845, 3378], "bonded_neighbours_Å": {"O114": "Al110 1.79, Al100 1.84, In155 2.15", "O128": "H135 0.98, H151 1.01, Al109 1.89", "H135": "O128 0.98", "H151": "O128 1.01", "In155": "O114 2.15, O121 2.35, O133 2.49, Cl158 2.41, Cl157 2.45, Cl156 2.48", "Cl156": "In155 2.48"}, "bader_charges_e": {"O114": -1.52, "O128": -1.46, "H135": 0.69, "H151": 0.66, "In155": 1.81, "Cl156": -0.64}, "gap_eV": {"r²SCAN+rVV10": 5.15, "HSE06-D3(BJ)": 5.95}, "dipole_e_Å": -0.75, "other_bonds_since_the_reactants": "O121–In155 and O133–In155 formed, and Al100–O128 parted"}, {"state": "intermediate 1", "is": "a minimum", "energy_eV": -1.93, "lengths_Å": {"H151–Cl156": 1.87, "In155–O114": 2.1, "O128–H151": 1.02, "H135–O128": 1.0, "In155–Cl156": 2.49, "O114–H135": 2.77}, "stiff_vibrations_per_cm": [1660, 2764, 3152], "bonded_neighbours_Å": {"O114": "Al110 1.78, Al100 1.85, In155 2.10", "O128": "H135 1.00, H151 1.02, Al109 1.89, Al100 2.13", "H135": "O128 1.00", "H151": "O128 1.02", "In155": "O114 2.10, O121 2.37, O133 2.53, Cl158 2.42, Cl157 2.43, Cl156 2.49", "Cl156": "In155 2.49"}, "bader_charges_e": {"O114": -1.52, "O128": -1.48, "H135": 0.71, "H151": 0.66, "In155": 1.8, "Cl156": -0.65}, "gap_eV": {"r²SCAN+rVV10": 4.98, "HSE06-D3(BJ)": 5.96}, "dipole_e_Å": -0.61, "other_bonds_since_the_reactants": "O121–In155 and O133–In155 formed"}, {"state": "saddle 2", "is": "a saddle", "energy_eV": -0.98, "lengths_Å": {"H151–Cl156": 1.3, "In155–O114": 2.0, "O128–H151": 2.37, "H135–O128": 0.98, "In155–Cl156": 4.83, "O114–H135": 2.7}, "angles_deg": {"O128–H151–Cl156": 132, "In155–Cl156–H151": 17, "Cl156–In155–O114": 86, "H135–O114–In155": 104}, "stiff_vibrations_per_cm": [2730, 3556], "bonded_neighbours_Å": {"O114": "Al110 1.77, Al100 1.87, In155 2.00", "O128": "H135 0.98, Al109 1.81, Al100 1.93", "H135": "O128 0.98", "H151": "Cl156 1.30", "In155": "O114 2.00, O121 2.27, O133 2.38, Cl157 2.36, Cl158 2.39", "Cl156": "H151 1.30"}, "bader_charges_e": {"O114": -1.48, "O128": -1.52, "H135": 0.68, "H151": 0.36, "In155": 1.8, "Cl156": -0.36}, "gap_eV": {"r²SCAN+rVV10": 4.36, "HSE06-D3(BJ)": 5.45}, "dipole_e_Å": -0.21, "other_bonds_since_the_reactants": "O121–In155 and O133–In155 formed"}, {"state": "the path's end", "is": "a minimum", "energy_eV": -1.01, "lengths_Å": {"H151–Cl156": 1.31, "In155–O114": 1.99, "O128–H151": 2.99, "H135–O128": 0.97, "In155–Cl156": 4.92, "O114–H135": 2.7}, "stiff_vibrations_per_cm": [2502, 3582], "bonded_neighbours_Å": {"O114": "Al110 1.77, Al100 1.87, In155 1.99", "O128": "H135 0.97, Al109 1.80, Al100 1.91", "H135": "O128 0.97", "H151": "Cl156 1.31", "In155": "O114 1.99, O121 2.23, O133 2.48, Cl158 2.38, Cl157 2.39", "Cl156": "H151 1.31"}, "bader_charges_e": {"O114": -1.47, "O128": -1.53, "H135": 0.68, "H151": 0.38, "In155": 1.8, "Cl156": -0.4}, "gap_eV": {"r²SCAN+rVV10": 4.21, "HSE06-D3(BJ)": 5.31}, "dipole_e_Å": -0.16, "other_bonds_since_the_reactants": "O121–In155 and O133–In155 formed"}, {"state": "the surface after the step", "is": "a minimum", "lengths_Å": {"In155–O114": 2.01, "H135–O128": 0.97, "O114–H135": 2.69}, "stiff_vibrations_per_cm": [3603], "bonded_neighbours_Å": {"O114": "Al110 1.77, Al100 1.87, In155 2.01", "O128": "H135 0.97, Al109 1.80, Al100 1.91", "H135": "O128 0.97", "In155": "O114 2.01, O121 2.26, O133 2.43, Cl157 2.36, Cl158 2.40"}, "bader_charges_e": {"O114": -1.48, "O128": -1.53, "H135": 0.68, "In155": 1.8}, "gap_eV": {"r²SCAN+rVV10": 4.42, "HSE06-D3(BJ)": 5.49}, "band_edges_from_the_vacuum_eV": {"r²SCAN+rVV10": {"highest_filled": -6.68, "lowest_empty": -2.26}, "HSE06-D3(BJ)": {"highest_filled": -7.5, "lowest_empty": -2.01}}, "dipole_e_Å": -0.16, "other_bonds_since_the_reactants": "O121–In155 and O133–In155 formed"}, {"state": "the leaving gas", "is": "a molecule of HCl", "lengths_Å": {"H151–Cl156": 1.28}, "stiff_vibrations_per_cm": [2977], "bonded_neighbours_Å": {"H151": "Cl156 1.28", "Cl156": "H151 1.28"}, "bader_charges_e": {"H151": 0.3, "Cl156": -0.3}, "homo_lumo_gap_eV": {"r²SCAN+rVV10": 7.79, "HSE06-D3(BJ)": 8.3}}]}, "structures": {"about": "Positions in Å of the reacting groups and the atoms that hold them, with the vacuum along +z. The slab is periodic in its plane, so two bonded atoms may be printed a cell apart. The minima and saddles are r²SCAN+rVV10's.", "the path's start": "Al100 1.83 5.22 11.37; Al109 3.59 3.13 11.71; Al110 2.71 7.83 11.72; O114 1.62 6.69 12.70; O121 0.60 4.37 12.71; O128 3.19 4.66 12.57; O133 -1.19 6.23 12.63; H135 2.24 6.51 13.43; H151 2.97 4.65 13.51; In155 0.05 5.74 14.49; Cl156 2.21 5.25 15.46; Cl157 -1.45 4.16 15.50; Cl158 -0.60 7.86 15.41", "saddle 1": "Al100 1.69 5.26 11.24; Al109 3.62 3.12 11.71; Al110 2.71 7.73 11.80; O114 1.70 6.49 12.61; O121 0.63 4.30 12.58; O128 3.36 4.54 12.92; O133 -1.18 6.24 12.56; H135 3.28 5.52 12.87; H151 2.99 4.37 13.85; In155 0.54 5.87 14.32; Cl156 2.30 4.64 15.57; Cl157 -1.28 4.60 15.35; Cl158 0.19 8.00 15.40", "saddle 2": "Al100 1.83 5.25 11.38; Al109 3.59 3.14 11.71; Al110 2.67 7.80 11.76; O114 1.58 6.67 12.57; O121 0.62 4.33 12.67; O128 3.18 4.64 12.62; O133 -1.19 6.22 12.63; H135 3.90 5.30 12.65; H151 3.70 4.32 14.91; In155 0.60 6.02 14.19; Cl156 4.82 4.09 15.52; Cl157 1.26 4.42 15.80; Cl158 -0.45 7.75 15.48", "the path's end": "Al100 1.84 5.25 11.36; Al109 3.58 3.14 11.70; Al110 2.67 7.81 11.75; O114 1.57 6.67 12.55; O121 0.61 4.32 12.69; O128 3.16 4.65 12.60; O133 -1.20 6.21 12.63; H135 3.89 5.30 12.66; H151 3.68 4.19 15.50; In155 0.72 5.95 14.20; Cl156 4.96 3.93 15.63; Cl157 1.56 4.41 15.81; Cl158 -0.37 7.61 15.52"}, "notes_on_the_results": {"doubts": ["The path's start lies 0.56 eV above the adsorbed complex. No path up to it was converged, so a higher saddle may lie there. Or a much easier way may start from that complex.", "Another proposed path, which might be lower, came to nothing in DFT. It reacted in another way first.", "At saddle 2 none of the step's own bonds is clearly forming or breaking: each is either well beyond a bond's length or little changed by the unstable mode, in which H151 moves most. So it's either a very loose saddle or that of another motion on the way, such as a group's turning. Values that rest on it are this path's, and a better path may lie lower."]}, "run_times": ["search for the step's paths with the learned potential PET-MAD and D3(BJ), 2 runs (158 atoms): 8,374 to 8,386 s each on 16 vCPUs (AMD EPYC).", "first guesses at the step's saddles with the learned potential PET-MAD and D3(BJ), 2 runs (158 atoms): 457 to 512 s each on 16 vCPUs (AMD EPYC).", "searches for saddles and their ends with a learned potential, and not DFT, 6 runs (158 atoms): 16 to 230 s each on one shared H100.", "turning groups about their bonds, with no energies, 2 runs: 3 to 4 s each on 4 vCPUs (AMD EPYC).", "relaxations with a learned potential, and not DFT, 3 runs (156 to 158 atoms): 22 to 33 s each on one shared H100.", "checks of the proposed structures with the learned potential PET-MAD and D3(BJ), 3 runs (158 atoms): 37 to 338 s each on 8 vCPUs (AMD EPYC, Intel Xeon).", "r²SCAN+rVV10 relaxation in VASP, with the learned potential PET-MAD choosing the steps (154 atoms): 700 s on 16 vCPUs (AMD EPYC).", "r²SCAN+rVV10 single point in VASP, after a rough start in RPBE, 25 runs (154 to 158 atoms): 234 to 476 s each on 32 vCPUs (AMD EPYC, Intel Xeon).", "r²SCAN+rVV10 relaxation of a molecule in VASP, with the learned potential PET-MAD choosing the steps, 3 runs (2 to 4 atoms): 42 to 84 s each on 8 vCPUs (AMD EPYC, Intel Xeon).", "r²SCAN+rVV10 single point of a molecule in VASP, after a rough start in RPBE, 3 runs (2 to 4 atoms): 71 to 118 s each on 8 vCPUs (AMD EPYC).", "r²SCAN+rVV10 search for saddles and their ends in VASP, with the learned potential PET-MAD choosing the steps, 4 runs (158 atoms): 9,460 to 44,261 s each on 32 vCPUs (AMD EPYC).", "r²SCAN+rVV10 relaxation in VASP, with the learned potential PET-MAD choosing the steps, 16 runs (156 to 158 atoms): 273 to 1,506 s each on 32 vCPUs (AMD EPYC, Intel Xeon).", "search for the lowest product with the learned potential PET-MAD and D3(BJ) (158 atoms): 571 s on 16 vCPUs (AMD EPYC).", "relaxations with the learned potential PET-MAD and D3(BJ) (156 atoms): 101 s on 16 vCPUs (Intel Xeon).", "rev-vdW-DF2 single point in VASP, after a rough start in RPBE, 12 runs (154 to 158 atoms): 212 to 385 s each on 16 vCPUs (AMD EPYC, Intel Xeon).", "RPBE single point in VASP, after a rough start in RPBE, 12 runs (154 to 158 atoms): 188 to 541 s each on 16 vCPUs (AMD EPYC, Intel Xeon).", "HSE06-D3(BJ) single point in VASP, after a rough start in RPBE, 12 runs (154 to 158 atoms): 475 to 1,169 s each on 32 vCPUs (AMD EPYC, Intel Xeon).", "rev-vdW-DF2 single point of a molecule in VASP, after a rough start in RPBE, 3 runs (2 to 4 atoms): 35 to 57 s each on 8 vCPUs (AMD EPYC, Intel Xeon).", "RPBE single point of a molecule in VASP, after a rough start in RPBE, 3 runs (2 to 4 atoms): 14 to 34 s each on 8 vCPUs (AMD EPYC, Intel Xeon).", "HSE06-D3(BJ) single point of a molecule in VASP, after a rough start in RPBE, 3 runs (2 to 4 atoms): 18 to 52 s each on 8 vCPUs (AMD EPYC, Intel Xeon).", "r²SCAN+rVV10 force constants by finite differences in VASP, 11 runs (154 to 158 atoms): 3,226 to 9,178 s each on 32 vCPUs (AMD EPYC, Intel Xeon).", "r²SCAN+rVV10 force constants by finite differences in VASP, 3 runs (2 to 4 atoms): 251 to 972 s each on 8 vCPUs (AMD EPYC, Intel Xeon)."]}